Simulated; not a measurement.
{"formula": "PmRhTeO6", "space_group": "P-31c", "property": "band gap", "method": {"name": "HSE06, without phonons or spin–orbit coupling, but for the values that name the coupling", "program": "our DFT code", "known_error": "In our tests on 13 compounds of Ru, Rh or Os without moments, to which it gave under 2.3 eV, HSE06's gap was always wider than the measured one, by 0.35 eV on average."}, "notes": ["If this gap lies between the filled and the empty d levels of Rh, excitations within that shell can absorb light far below it.", "Real 4f levels can lie within the gap, and absorb light below it.", "The remaining notes are on the crystal's structure and ground state.", "Pm is calculated as trivalent, with its 4f electrons held in the core, so their moment and levels are left out. Its PAW file is pslibrary's, regenerated with an added f projector that was set by agreement with VASP.", "The ground state's values with spin–orbit coupling are our DFT code's without it, plus the changes that VASP finds in r²SCAN, since our DFT code can't add it with our PAW files that hold 4f electrons in the core."], "structure": {"cell": {"a": 5.218, "c": 10.057}, "sites": [["Pm", "2b", 0, 0, 0], ["Rh", "2c", "1/3", "2/3", 0.25], ["Te", "2d", "2/3", "1/3", 0.25], ["O", "12i", 0.0137, 0.3689, 0.6427]], "relaxed_in": "r²SCAN", "starting_structure": "a calculated one from the Alexandria database"}, "values": {"band_gap_eV": 4.04, "gap_type": "indirect", "valence_top_at": "M", "conduction_bottom_at": "Γ", "least_direct_gap_eV": 4.15, "least_direct_gap_at": "M", "band_gap_with_spin_orbit_eV": 4.0, "least_direct_gap_with_spin_orbit_eV": 4.12}, "ground_state": {"method": "r²SCAN", "program": "our DFT code", "energy_above_hull_meV_per_atom": 0, "band_gap_eV": 2.54, "band_gap_with_spin_orbit_eV": 2.5, "magnetic_order_without_4f_moments": "none"}, "notes_on_the_results": {"notes": ["The gap with spin–orbit coupling is HSE06's, less the 0.04 eV that the coupling takes from the gap in VASP's r²SCAN on this structure. That is only an estimate. The least direct gap with it is estimated in the same way. The coupling can't be added in our DFT code, since our PAW files with 4f electrons in the core are only scalar-relativistic."]}, "run_times": {"this_property": ["Our DFT code, HSE06 single point with band energies (18 atoms, 48 k-points, bands at 5 k-points): 2.8 min on 16 vCPUs (Intel Xeon)."]}}